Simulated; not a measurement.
{"formula": "C7H7BrO", "space_group": "P2_1", "property": "band gap", "method": {"name": "HSE06, without phonons or spin–orbit coupling, but for the values that name the coupling", "program": "dft", "known_error": "In our tests on crystals of molecules or rare-gas atoms, HSE06's gap was 2 to 4.6 eV narrower than our G₀W₀'s and 3.8 narrower than one measured band gap, though 0.3 above one edge of absorption."}, "notes": ["HSE06's band edges were sought on its k-mesh, at points where the ground state's bands lie at or near their edges, and where its own levels pointed to a narrower gap. So a place that symmetry doesn't fix is usually taken from those bands, and is only rough.", "Coordinates of k are in the reciprocal axes of the conventional cell."], "values": {"band_gap_eV": 4.53, "gap_type": "indirect", "valence_top_at": "near k = (0.5, 0.48, −0.5)", "conduction_bottom_at": "zone-boundary point k = (0.5, 0, 0)", "least_direct_gap_eV": 4.89, "least_direct_gap_at": "near k = (0.5, 0.48, −0.5)", "band_gap_with_spin_orbit_eV": 4.52}, "structure": {"cell": {"a": 5.969, "b": 4.731, "c": 12.087, "beta": 101}, "sites": [["C", "2a", 0.0145, 0, 0.1565], ["C", "2a", 0.0384, 0.7115, 0.6346], ["C", "2a", 0.1453, 0.2913, 0.3177], ["C", "2a", 0.1702, 0.4122, 0.7966], ["C", "2a", 0.1733, 0.1907, 0.2133], ["C", "2a", 0.1957, 0.5221, 0.6928], ["C", "2a", 0.3388, 0.1975, 0.854], ["H", "2a", 0.0349, 0.9202, 0.0748], ["H", "2a", 0.0602, 0.796, 0.554], ["H", "2a", 0.268, -0.0152, 0.8377], ["H", "2a", 0.3164, 0.257, 0.1764], ["H", "2a", 0.3413, 0.4607, 0.6566], ["H", "2a", 0.4943, 0.2091, 0.8184], ["H", "2a", 0.4655, 0.4137, 0.9895], ["O", "2a", 0.3917, 0.2276, 0.9736], ["Br", "2a", 0.3614, 0.5459, 0.4]], "relaxed_in": "r²SCAN+rVV10", "starting_structure": "a measured one from the Crystallography Open Database"}, "ground_state": {"method": "r²SCAN+rVV10", "program": "dft", "energy_above_hull_meV_per_atom": 193, "band_gap_eV": 3.73, "magnetic_order": "none"}, "notes_on_the_results": {"notes": ["The gap with spin–orbit coupling is HSE06's, less the 0.01 eV that the coupling takes from the gap in r²SCAN on this structure.", "The remaining notes are on the crystal's structure and ground state.", "Its volume ends 6% smaller than in the measured structure from which it began. The calculation leaves out thermal and zero-point expansion."]}, "run_times": {"this_property": ["HSE06 single point with band energies (32 atoms, 18 k-points, bands at 10 k-points): 19 s on 16 vCPUs (AMD EPYC).", "r²SCAN single point (32 atoms, 32 k-points): 16 s on 4 vCPUs (AMD EPYC).", "r²SCAN single point (32 atoms, 120 k-points): 10 s on 16 vCPUs (AMD EPYC).", "r²SCAN single point with band energies, 6 runs (32 atoms, 32 k-points): from 6 s (bands at 20 k-points) to 17 s (bands at 90 k-points) on 16 vCPUs (AMD EPYC), summing to 55 s.", "r²SCAN+SOC single point with band energies (32 atoms, 32 k-points, with a search for the band edges over many further k-points): 53 s on 16 vCPUs (AMD EPYC).", "Together these used 38 vCPU-minutes.", "Of these, the runs added for a study of the band edges with spin–orbit coupling (methods run: r²SCAN, r²SCAN+SOC) used 33 vCPU-minutes.", "A calculation may also rest on runs that weren't added for it."]}}